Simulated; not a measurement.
{"formula": "V2ReRu", "space_group": "P4/mmm", "property": "Bader charges", "method": {"name": "r²SCAN, with Bader's analysis of the density", "program": "our DFT code", "known_error": "In our tests on over 100 crystals, our DFT code's and VASP's mean charges of an element differed by 0.01 e in the median, and by about 0.3 e at most, in perchlorates, where our DFT code's match a calculation with all the electrons."}, "notes": ["A Bader charge is not an oxidation state: in a salt it's usually smaller, and in an alloy it also counts how the atoms share the space.", "Our own script averages the atoms' charges, and gives any maximum of the density on a bond between two like atoms of a non-metal or metalloid to those atoms.", "Electrons between the atoms, as in an electride, count as an atom's unless the density has a maximum there.", "The values leave out spin–orbit coupling."], "caution": "The crystal's structure or ground state is in some doubt; see the notes after the results.", "values": {"mean_charges_e": {"V": 1.09, "Re": -1.1, "Ru": -1.08}, "mean_basin_volumes_Å3": {"V": 9.1, "Re": 18.4, "Ru": 17.7}}, "structure": {"cell": {"a": 3.005, "c": 6.025}, "sites": [["V", "2g", 0, 0, 0.247], ["Re", "1c", 0.5, 0.5, 0], ["Ru", "1d", 0.5, 0.5, 0.5]], "relaxed_in": "r²SCAN", "starting_structure": "a calculated one from the Open Quantum Materials Database"}, "ground_state": {"method": "r²SCAN", "program": "our DFT code", "energy_above_hull_meV_per_atom": 5, "magnetic_order": "ferromagnetic", "kind_of_order_is_decided_in_this_method": false}, "notes_on_the_results": {"notes": ["The remaining notes are on the crystal's structure and ground state.", "The magnetic order is undecided, since the lowest states are too close to rank with confidence. DFT often gives a metal weak moments that the real one lacks, so this one's may not be real."]}, "run_times": {"this_property": ["Our DFT code, r²SCAN single point with Bader charges (4 atoms, 3,872 k-points, spin-polarised): 89 s on 4 vCPUs (Intel Xeon)."]}}